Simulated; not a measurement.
{"formula": "Li2Ca3Cl8", "space_group": "Cmce", "property": "relaxed structure and formation energy", "method": {"name": "r²SCAN+rVV10", "program": "dft"}, "notes": ["A learned potential took the relaxation's first steps, and DFT finished it. No distortion of lower symmetry was looked for, except any that an order of spins or orbitals brings, so the crystal may be unstable against one.", "The hull is built from a list of measured and predicted phases of these elements, in the same method. Most of those were relaxed by a learned potential and then loosely by DFT, which in a few left the potential's cell as it was.", "A label such as Ca1 counts that element's sites, in the structure's order.", "The formation energy is relative to bcc Li, fcc Ca and Cl₂ molecules.", "Our list of phases has no other structure of this formula, so none was compared.", "The gap of a halide in r²SCAN+rVV10 is typically 25 to 35% too narrow, by our tests."], "structure": {"cell": {"a": 8.061, "b": 14.956, "c": 10.864}, "sites": [["Li", "8f", 0, 0.1129, 0.3929], ["Ca", "4a", 0, 0, 0], ["Ca", "8e", 0.25, 0.3481, 0.25], ["Cl", "8f", 0, 0.0198, 0.7485], ["Cl", "8f", 0, 0.2308, 0.2494], ["Cl", "16g", 0.2478, 0.1235, 0.9966]], "relaxed_in": "r²SCAN+rVV10", "before_relaxation": {"source": "a calculated one from the Alexandria database", "space_group": "Cmce", "cell": {"a": 8.157, "b": 15.326, "c": 11.176}, "sites": [["Li", "8f", 0, 0.1155, 0.3934], ["Ca", "4a", 0, 0, 0], ["Ca", "8e", 0.25, 0.3522, 0.25], ["Cl", "8f", 0, 0.0172, 0.7522], ["Cl", "8f", 0, 0.2365, 0.2563], ["Cl", "16g", 0.2499, 0.1206, 0.9922]]}}, "values": {"formation_energy_eV_per_atom": -2.563, "energy_above_hull_meV_per_atom": 36, "cohesive_energy_eV_per_atom": 4.13, "band_gap_eV": 5.91, "gap_is_direct": true, "least_direct_gap_eV": 5.91, "density_g_per_cm3": 2.12, "volume_Å3_per_atom": 25.19, "magnetic_order": "none", "dimensions_of_bonding": 3, "is_polar": false, "nearest_neighbours_Å": {"Li–Cl": 2.35, "Ca–Cl": 2.67}, "neighbours": {"Li": "4 Cl (1 at 2.35, 2 at 2.37 and 1 at 2.51 Å) [LiCl₄ tetrahedron, angles 101 to 118°]", "Ca1": "6 Cl (4 at 2.72 and 2 at 2.75 Å) [CaCl₆ octahedron, angles 85 to 95°]", "Ca2": "6 Cl (2 at 2.67, 2 at 2.71 and 2 at 2.82 Å) [CaCl₆ octahedron, angles 84 to 98°]", "Cl1": "1 Li at 2.51 Å and 3 Ca (1 at 2.75 and 2 at 2.82 Å)", "Cl2": "1 Li at 2.35 Å and 2 Ca at 2.67 Å", "Cl3": "1 Li at 2.37 Å and 2 Ca at 2.71 and 2.72 Å"}, "lowest_mixture_of_other_formulas": [{"formula": "CaCl2", "space_group": "Pbca", "share_of_atoms": 0.692, "formation_energy_eV_per_atom": -2.808, "structure_is_by_analogy": true}, {"formula": "LiCl", "space_group": "Fm-3m", "share_of_atoms": 0.308, "formation_energy_eV_per_atom": -2.126, "structure_is_from": "the Materials Project"}], "energy_above_that_mixture_meV_per_atom": 36}, "notes_on_the_results": {"notes": ["Through its 4 Cl, Li shares corners with 9 Ca. Through its 6 Cl, each Ca shares edges with 4 Ca, and corners with 6 Li.", "The CaCl₂ in the mixture lies 10 meV per atom below a measured form, which is in space group Pnnm (COD 1011280).", "No moments survive from a start with parallel spins.", "The band gap is direct, at Γ. The valence bands are as high at a point near k = (0.33, 1, 0), to within 0.01 eV. Here k is in the reciprocal axes of the conventional cell."], "on_the_method": {"known_error": "On compounds with a large volume per atom in our tests, it missed measured formation enthalpies by 0.06 eV per atom and volumes by 1.7% on average. Its competing phases and elements may have used any of our builds. Put on one zero, their energies agreed within 0.13 meV per atom in nine of ten, but about one magnetic run in fifty ended in another state."}}, "run_times": {"relaxation_and_ground_state": ["The learned potential PET-MAD, first guess at the structure, which DFT may not use (26 atoms): 15 s on 4 vCPUs (AMD EPYC).", "r²SCAN+rVV10 single point, 2 runs (26 atoms): 14 s (3×3×3 k-mesh, spin-polarised) and 20 s (72 k-points) on 16 vCPUs (Intel Xeon).", "r²SCAN+rVV10 relaxation (26 atoms, 3×3×3 k-mesh, 5 steps): 21 s on 16 vCPUs (Intel Xeon).", "r²SCAN+rVV10 single point with band energies, 2 runs (26 atoms, 3×3×3 k-mesh): 9 s (bands at 15 k-points) and 30 s (bands at 47 k-points) on 16 vCPUs (Intel Xeon).", "Together these used 26 vCPU-minutes."]}}